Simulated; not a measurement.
{"formula": "Nb4OTe9I4", "space_group": "C2/c", "property": "effective masses", "method": {"name": "r²SCAN+rVV10 without spin–orbit coupling or phonons, as the bare bands' conductivity masses, averaged over each edge's carriers at 300 K", "program": "The DFT code and BoltzTraP2 26.3.1"}, "notes": ["A carrier's mass is the harmonic mean over directions.", "The distance to the next band is the least at one k-point, among the states within 0.1 eV of the edge.", "Coordinates of k are in the reciprocal axes of the conventional cell."], "caution": "Some of these results are doubtful; see the notes after them.", "values": {"electron_mass_mₑ": 3.7, "electron_masses_by_direction_mₑ": {"along b": 2.6, "normal to the ab plane": 3.1, "along a": 9.3}, "electron_density_of_states_mass_mₑ": 3.8, "effective_density_of_conduction_states_at_300_K_per_cm3": 1.9e+20, "conduction_bottom_at": "zone-boundary point k = (1, 0, 0)", "distance_to_the_next_conduction_band_eV": 0.0, "hole_mass_mₑ": 1.1, "hole_masses_by_direction_mₑ": {"at 18° from a": 0.54, "at 18° from the normal to the ab plane": 1.6, "along b": 4.0}, "hole_density_of_states_mass_mₑ": 2.0, "effective_density_of_valence_states_at_300_K_per_cm3": 7.2e+19, "valence_top_at": "near k = (0, 0.17, 0)", "distance_to_the_next_valence_band_eV": 0.01}, "structure": {"cell": {"a": 22.28, "b": 6.233, "c": 20.093, "beta": 122.67}, "sites": [["Nb", "8f", 0.0631, 0.0646, 0.3571], ["Nb", "8f", 0.0797, 0.3052, 0.236], ["O", "4e", 0, 0.2468, 0.25], ["Te", "4e", 0, 0.7034, 0.25], ["Te", "8f", 0.0253, 0.363, 0.4329], ["Te", "8f", 0.0558, -0.0021, 0.6231], ["Te", "8f", 0.1726, 0.3679, 0.4054], ["Te", "8f", 0.181, -0.0042, 0.8365], ["I", "8f", 0.1428, 0.1863, 0.9964], ["I", "8f", 0.1743, 0.4357, 0.7189]], "relaxed_in": "r²SCAN+rVV10", "starting_structure": "a calculated one from the Materials Project"}, "ground_state": {"method": "r²SCAN+rVV10", "program": "dft", "energy_above_hull_meV_per_atom": 11, "magnetic_order": "none"}, "notes_on_the_results": {"notes": ["The gap of these bands, 0.40 eV, is well under HSE06's with spin–orbit coupling, 0.93, so their edges may be other states than the real ones, or have other shapes.", "The remaining notes are on the crystal's structure and ground state.", "The ground state's band edges weren't searched for again with spin–orbit coupling, so its gap with that may be too wide.", "In r²SCAN+rVV10, a gap as narrow as this crystal's is often half the real one, or less."], "on_the_method": {"known_error": "We have no test on bands as narrow as its electrons', whose masses depend strongly on the functional, and whose real carriers often hop as small polarons."}}, "run_times": {"this_property": ["r²SCAN+rVV10 single point with band energies, 7 runs (36 atoms, 20 k-points): from 16 s (bands at 1 k-point) to 5.4 min (bands at 320 k-points) on 16 vCPUs (AMD EPYC), summing to 18 min.", "BoltzTraP2, band interpolation and Boltzmann transport (36 atoms, 7 bands, 523 irreducible k-points): 9 s on 4 vCPUs (AMD EPYC).", "Together these used 4.7 vCPU-hours."]}}